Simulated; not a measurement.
{"formula": "Y6IrSi2", "space_group": "P-62m", "property": "a calculation that gave no result", "of": {"calculation": "magnetocrystalline anisotropy", "settings": {"functional": "r2SCAN", "self-consistent": false}}, "method": {"name": "magnetocrystalline anisotropy, for the crystal as relaxed in r²SCAN", "program": "dft"}, "notes": ["The remaining notes are on the crystal's structure and ground state.", "r²SCAN can give a metal moments that are too large, or that the real one lacks, and can choose the wrong order."], "structure": {"cell": {"a": 7.817, "c": 4.274}, "sites": [["Y", "3f", 0.4049, 0, 0], ["Y", "3g", 0.7461, 0, 0.5], ["Ir", "1a", 0, 0, 0], ["Si", "2d", "1/3", "2/3", 0.5]], "relaxed_in": "r²SCAN", "starting_structure": "a calculated one from the Open Quantum Materials Database"}, "ground_state": {"method": "r²SCAN", "program": "dft", "energy_above_hull_meV_per_atom": 64, "magnetic_order": "ferromagnetic"}, "notes_on_the_results": {"notes": ["The anisotropy is not settled, since the spins' response to spin–orbit coupling could not be solved."]}, "run_times": {"this_calculation": ["r²SCAN single point with force-theorem magnetic anisotropy, stopped by an error (9 atoms, 225 k-points, spin-polarised): 40 s on 16 vCPUs (AMD EPYC)."]}}